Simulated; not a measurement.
{"formula": "Cs3ScNp2S6", "space_group": "C2/m", "property": "relaxed structure and formation energy", "method": {"name": "r²SCAN+rVV10", "program": "dft", "known_error": "On compounds of Pa to Cm in our tests, with or without rVV10, it missed over 50 measured formation enthalpies by 0.07 to 0.08 eV per atom and 147 volumes by 2.2% on average."}, "notes": ["A learned potential took the relaxation's first steps, and DFT finished it. No distortion of lower symmetry was looked for, except any that an order of spins or orbitals brings, so the crystal may be unstable against one.", "The values with spin–orbit coupling rest on a further run, with no atom moved and the spins started along c. All the others leave it out. With Pa to Cm we haven't tested the coupling's effect on the formation energy against measurement, and it can differ much between functionals and between programs.", "The hull is built from a list of measured and predicted phases of these elements, in the same method. Most of those were relaxed by a learned potential and then loosely by DFT, which in a few left the potential's cell as it was.", "In our tests the cohesive energies of 22 transition metals missed by 0.4 eV per atom on average, and a compound carries its elements' errors in proportion.", "In our tests the cohesive energies of Th to Cm missed by up to 1 eV per atom.", "A label such as Cs1 counts that element's sites, in the structure's order.", "The formation energy is relative to bcc Cs, hcp Sc (ferromagnetic in r²SCAN+rVV10, unlike the real metal; the moments lower that metal by about 40 meV per Sc atom), α-Np and orthorhombic S₈.", "Our list of phases has no other structure of this formula, so none was compared.", "A partly filled 5f shell has several states in r²SCAN, and a calculation can end in one that is up to 0.1 eV per atom above the lowest, with another gap and another ranking of the magnetic orders.", "The moments on neptunium are the spins alone, without the orbital moment, which opposes the spin and is usually as large or larger. The real moments on neptunium, and their order, may be quite different, or they may vanish.", "Neptunium has no stable isotope, so this crystal is radioactive.", "Its band edges weren't searched for again with spin–orbit coupling, so its gap with that may be too wide. Its two gaps alone don't show whether spin–orbit coupling has inverted the bands.", "With spin–orbit coupling a gap in r²SCAN+rVV10 is usually too narrow, unless the bands are inverted, so it needn't be nearer the real one than the gap without.", "r²SCAN+rVV10 can choose the wrong magnetic order, or give one to a crystal that really has none."], "caution": "Some of these results are doubtful; see the notes after them.", "structure": {"cell": {"a": 7.059, "b": 12.223, "c": 8.33, "beta": 106.42}, "sites": [["Cs", "2a", 0, 0, 0], ["Cs", "4g", 0, 0.3309, 0], ["Sc", "2d", 0, 0.5, 0.5], ["Np", "4h", 0, 0.1664, 0.5], ["S", "4i", 0.2457, 0, 0.6823], ["S", "8j", 0.2178, 0.3425, 0.6807]], "relaxed_in": "r²SCAN+rVV10", "before_relaxation": {"source": "a calculated one from the Alexandria database", "space_group": "C2/m", "cell": {"a": 7.041, "b": 12.196, "c": 8.371, "beta": 106.27}, "sites": [["Cs", "2a", 0, 0, 0], ["Cs", "4g", 0, 0.3331, 0], ["Sc", "2d", 0, 0.5, 0.5], ["Np", "4h", 0, 0.1667, 0.5], ["S", "4i", 0.2373, 0, 0.6782], ["S", "8j", 0.2203, 0.339, 0.6779]]}}, "values": {"formation_energy_eV_per_atom": -1.943, "energy_above_hull_meV_per_atom": 12, "cohesive_energy_eV_per_atom": 4.85, "band_gap_eV": 0.45, "gap_is_direct": false, "least_direct_gap_eV": 0.64, "density_g_per_cm3": 5.35, "volume_Å3_per_atom": 28.73, "magnetic_order": "antiferromagnetic", "kind_of_order_is_decided_in_this_method": false, "net_moment_μB_per_formula_unit": 0.0, "formation_energy_with_spin_orbit_eV_per_atom": -1.912, "band_gap_with_spin_orbit_eV": 0.26, "dimensions_of_bonding": 3, "is_polar": false, "nearest_neighbours_Å": {"Sc–S": 2.65, "Np–S": 2.82, "Cs–S": 3.43}, "neighbours": {"Cs1": "6 S (4 at 3.43 and 2 at 3.55 Å)", "Cs2": "6 S (2 at 3.43, 2 at 3.44 and 2 at 3.54 Å)", "Sc": "6 S (4 at 2.65 and 2 at 2.66 Å) [ScS₆ octahedron, angles 87 to 93°]", "Np": "6 S at 2.82 Å [NpS₆ octahedron, angles 81 to 96°]", "S1": "1 Sc at 2.66 Å, 2 Np at 2.82 Å and 3 Cs (2 at 3.44 and 1 at 3.55 Å)", "S2": "1 Sc at 2.65 Å, 2 Np at 2.82 Å and 3 Cs (2 at 3.43 and 1 at 3.54 Å)"}, "lowest_mixture_of_other_formulas": [{"formula": "CsNpS2", "space_group": "P6_3/mmc", "share_of_atoms": 0.667, "formation_energy_eV_per_atom": -1.926, "structure_is_from": "Alexandria"}, {"formula": "CsScS2", "space_group": "P6_3/mmc", "share_of_atoms": 0.333, "formation_energy_eV_per_atom": -2.014, "structure_is_by_analogy": true}], "energy_above_that_mixture_meV_per_atom": 12}, "notes_on_the_results": {"notes": ["Through its 6 S, Sc shares edges with 6 Np. Through its 6 S, Np shares edges with 3 Sc and 3 Np. That count leaves out Cs.", "The magnetic order is undecided, since the lowest states are too close to rank with confidence.", "Its gap is called direct or indirect in the zone of the magnetic cell, which is 4 times as large as the crystal's primitive cell and folds its bands. r²SCAN puts the filled 5f levels of neptunium too high and the empty ones too low, so the real gap may be much wider than r²SCAN's."]}, "run_times": {"relaxation_and_ground_state": ["The learned potential PET-OMat, first guess at the structure, which DFT may not use (12 atoms): 11 s on 4 vCPUs (AMD EPYC).", "r²SCAN+rVV10 single point, 6 runs (12 atoms, spin-polarised): from 68 s (36 k-points, light settings) to 4.7 min (30 k-points) on 4 vCPUs (Intel Xeon), summing to 14 min.", "r²SCAN+rVV10 single point, 17 runs (spin-polarised): from 27 s (24 atoms, 21 k-points, light settings) to 40 min (48 atoms, 32 k-points) on 16 vCPUs, summing to 89 min.", "r²SCAN+rVV10 relaxation, 4 runs (spin-polarised): from 2.7 min (12 atoms, 63 k-points, 6 steps) to 8.7 min (24 atoms, 64 k-points, 5 steps) on 16 vCPUs (Intel Xeon), summing to 18 min.", "r²SCAN+rVV10 relaxation (24 atoms, 60 k-points, spin-polarised, 5 steps): 11 min on 32 vCPUs (Intel Xeon).", "r²SCAN+rVV10 single point with band energies, with its SCF unconverged, 6 runs (48 atoms, 32 k-points, spin-polarised): from 19 min (bands at 40 k-points) to 42 min (bands at 48 k-points) on 16 vCPUs (Intel Xeon), summing to 2.6 h.", "r²SCAN+rVV10 single point with band energies, 3 runs (48 atoms, 32 k-points, spin-polarised): from 48 min (bands at 48 k-points) to 67 min (bands at 37 k-points) on 32 vCPUs (Intel Xeon), summing to 2.8 h.", "r²SCAN+rVV10 single point with band energies (48 atoms, 12 k-points, bands at 11 k-points, spin-polarised): 56 min on 16 vCPUs (Intel Xeon).", "r²SCAN+rVV10+SOC single point with band energies, with its SCF unconverged, 2 runs (48 atoms, 12 k-points, bands at 11 k-points): 81 to 92 min each on 16 vCPUs.", "r²SCAN+rVV10+SOC single point with band energies (48 atoms, 12 k-points, bands at 11 k-points): 2.2 h on 32 vCPUs (AMD EPYC).", "Together these used 296 vCPU-hours."]}}